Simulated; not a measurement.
{"formula": "Fe2OCl2", "space_group": "Fddd", "property": "refractive index and optical absorption", "method": {"name": "r²SCAN+U by independent particles, moved to HSE06's gap, without excitons, local fields, phonons or spin–orbit coupling", "program": "dft", "known_error": "We have no test on magnets, and in our tests on 54 other crystals with direct gaps over 1.2 eV, it missed the refractive index measured below the gap by 3% on average."}, "notes": ["In a magnet one shift for all transitions is crude, and those within an ion's own shell, which colour many such crystals, are missing.", "The onsets share the error of HSE06's gap. In our tests on 44 magnetic insulators of 3d metals, HSE06 missed the measured gap, mostly an edge of absorption, by 0.7 eV on average, and was usually too wide.", "Coordinates of k are in the reciprocal axes of the conventional cell.", "The remaining notes are on the crystal's structure and ground state.", "In our tests on five chlorides and bromides, the gap in r²SCAN with a U was up to 1.5 eV too narrow.", "r²SCAN+U can choose the wrong magnetic order, or give one to a crystal that really has none."], "caution": "The crystal's structure or ground state is in some doubt; see the notes after the results.", "structure": {"origin_choice": 2, "cell": {"a": 6.21, "b": 10.069, "c": 10.875}, "sites": [["Fe", "16c", 0, 0, 0], ["O", "8a", 0.125, 0.125, 0.125], ["Cl", "16f", 0.125, 0.4448, 0.125]], "relaxed_in": "r²SCAN+U (U = 2.5 eV on Fe)", "starting_structure": "a calculated one from the Alexandria database"}, "values": {"refractive_index_at_long_wavelengths": 1.99, "electronic_permittivity": 3.96, "refractive_index_at_589_nm": 2.04, "refractive_index_at_589_nm_by_polarisation": {"along a": 2.03, "along b": 2.06, "along c": 2.04}, "birefringence_at_long_wavelengths": 0.035, "birefringence_at_589_nm": 0.036, "abbe_number": 25, "onset_of_direct_absorption_at_1_per_μm_eV": 3.88, "onset_above_band_gap_eV": 0.36, "onset_of_direct_absorption_at_10_per_μm_eV": 4.49, "direct_absorption_at_589_nm_per_μm": 0, "efficiency_of_an_ideal_solar_cell_0.5_μm_thick_by_direct_absorption_percent": 0.4}, "ground_state": {"method": "r²SCAN+U", "program": "dft", "energy_above_hull_meV_per_atom": 15, "magnetic_order": "antiferromagnetic"}, "notes_on_the_results": {"notes": ["Every transition is moved up by 0.52 eV, which makes the least direct gap 3.53 eV, as in HSE06. That is also its band gap, to within 0.02 eV.", "The transition across r²SCAN+U's least direct gap, at the zone-boundary point k = (0, 1, 0), is forbidden or nearly so: its Kane energy 2|p|²/m is under 0.01 eV. No transition at that point up to 3.0 eV higher has a mean Kane energy of 1 eV.", "Direct absorption that is under 1 per μm, but can still matter in a thick piece, begins at the least direct gap of 3.53 eV.", "Some polarisation reaches 1 per μm at 3.64 eV, and at 4.03 eV all of them do, a spread of 0.39 eV. By axis, it is first reached at 3.95 eV along a, 4.03 eV along b and 3.64 eV along c.", "Up to 11 eV, the mean ε₂, smoothed by 0.1 eV, has peaks of 3.0 at 6.1 eV and 4.8 at 9.3 eV.", "The remaining notes are on the crystal's structure and ground state.", "The lowest calculated mixture of competing phases rests on the fitted energy of Fe, with which that metal's compounds are usually off by 0.1 eV for each of its atoms, and seldom by over 0.3. Alloys and other metal-rich compounds of Fe are left out in r²SCAN+U, and one of them might lower the mixture."]}, "run_times": {"this_property": ["HSE06 single point with band energies (10 atoms, 32 k-points, bands at 1 k-point, spin-polarised): 35 s on 16 vCPUs (Intel Xeon).", "r²SCAN+U single point with independent-particle optics (10 atoms, 240 k-points, 120-point k-mesh for the optics, 107 bands, k·p interpolation between the k-points, spin-polarised): 76 s on 16 vCPUs (Intel Xeon).", "r²SCAN+U single point with independent-particle optics (10 atoms, 240 k-points, 1 k-point for the optics, 38 empty bands, spin-polarised): 55 s on 16 vCPUs (Intel Xeon).", "Together these used 44 vCPU-minutes."]}}